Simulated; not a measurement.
{"formula": "Rb2NaMoF6", "space_group": "Fm-3m", "property": "relaxed structure and formation energy", "method": {"name": "r²SCAN+U (U = 2.7 eV on Mo)", "program": "dft", "known_error": "On oxides and halides with a U in our tests, it missed measured formation enthalpies by 0.03 eV per atom and volumes by 1% on average. Its competing phases and elements may have used any of our builds. Put on one zero, their energies agreed within 0.13 meV per atom in nine of ten, but about one magnetic run in fifty ended in another state."}, "notes": ["A learned potential took the relaxation's first steps, and DFT finished it. No distortion of lower symmetry was looked for, except any that an order of spins or orbitals brings, so the crystal may be unstable against one.", "The hull is built from a list of measured and predicted phases of these elements, in the same method. Most of those were relaxed by a learned potential and then loosely by DFT, which in a few left the potential's cell as it was.", "The energies of the metals with a U, and of O₂, F₂ and Cl₂, each have a shift that is fitted to measured formation enthalpies.", "In our tests on fluorides of Cr and Co, the method favoured the metal's higher valence by about 0.2 eV per metal atom, which bears on the energy above the hull.", "The formation energy is relative to bcc Rb, bcc Na, Mo's fitted energy and F₂'s fitted energy.", "Our list of phases has no other structure of this formula, so none was compared.", "The gap in r²SCAN+U may be too narrow, but a U on Mo or W can also open a gap in a crystal that is really a metal.", "r²SCAN+U can choose the wrong magnetic order, or give one to a crystal that really has none."], "caution": "Some of these results are doubtful; see the notes after them.", "structure": {"cell": {"a": 8.618}, "sites": [["Rb", "8c", 0.25, 0.25, 0.25], ["Na", "4a", 0, 0, 0], ["Mo", "4b", 0.5, 0.5, 0.5], ["F", "24e", 0.2607, 0, 0]], "relaxed_in": "r²SCAN+U (U = 2.7 eV on Mo)", "before_relaxation": {"source": "a measured one from the Crystallography Open Database", "space_group": "Fm-3m", "cell": {"a": 8.632}, "sites": [["Rb", "8c", 0.25, 0.25, 0.25], ["Na", "4a", 0, 0, 0], ["Mo", "4b", 0.5, 0.5, 0.5], ["F", "24e", 0.265, 0, 0]]}}, "values": {"formation_energy_eV_per_atom": -3.028, "energy_above_hull_meV_per_atom": 0, "band_gap_eV": 4.61, "gap_is_direct": false, "least_direct_gap_eV": 4.79, "density_g_per_cm3": 4.19, "volume_Å3_per_atom": 16.0, "magnetic_order": "ferromagnetic", "kind_of_order_is_decided_in_this_method": false, "net_moment_μB_per_formula_unit": 3.0, "dimensions_of_bonding": 3, "is_polar": false, "nearest_neighbours_Å": {"Mo–F": 2.06, "Na–F": 2.25, "Rb–F": 3.05}, "neighbours": {"Rb": "12 F at 3.05 Å [RbF₁₂ cuboctahedron]", "Na": "6 F at 2.25 Å [NaF₆ octahedron]", "Mo": "6 F at 2.06 Å [MoF₆ octahedron]", "F": "1 Mo at 2.06 Å, 1 Na at 2.25 Å and 4 Rb at 3.05 Å"}, "shortest_distances_of_other_pairs_Å": {"Rb–Na": 3.73, "Rb–Mo": 3.73}, "lowest_mixture_of_other_formulas": [{"formula": "Rb3MoF6", "space_group": "P2_1/c", "share_of_atoms": 0.667, "formation_energy_eV_per_atom": -2.983, "structure_is_from": "Alexandria"}, {"formula": "Na3MoF6", "space_group": "P2_1/c", "share_of_atoms": 0.333, "formation_energy_eV_per_atom": -2.955, "structure_is_by_analogy": true}], "energy_above_that_mixture_meV_per_atom": -55}, "measured": ["Measured at an unlisted temperature: a = 8.632 Å (Hoppe and Lehr, Zeitschrift für anorganische und allgemeine Chemie 416, 240, 1975; COD 1527540). The relaxed volume is 0.5% smaller. In the measured cell, the relaxed fractional coordinates put every atom within 0.04 Å of its measured place.", "Measured: density 4.13 g/cm³ (elpasolite, powder).", "Measured: volume 16.08 Å³/atom (diffraction)."], "notes_on_the_results": {"notes": ["Another state ties with parallel spins, which are shown by convention.", "The lowest orders that were compared lie within 1 meV per magnetic atom of each other, so in this method the crystal would order only below about 10 K, if at all, unless other pairs of spins couple more strongly.", "Through its 6 F, Na shares corners with 6 Mo. Through its 6 F, Mo shares corners with 6 Na. That count leaves out Rb.", "The relaxed crystal is itself among the listed phases, one from the Materials Project, and the Materials Project or the COD lists a sample in its space group.", "The magnetic order is undecided, since the lowest states are too close to rank with confidence.", "The gap depends on the order: in r²SCAN+U and on the same k-points, another state, with opposed spins and no net moment, has a gap that is 0.12 eV wider.", "Occupations of the d shells' natural orbitals, out of 1 for each spin, with U = 2.7 eV on Mo: Mo, majority 0.99 × 3, 0.23 × 2 and minority 0.20 × 2, 0.10 × 3.", "The band gap is indirect, from W to Γ. Both edges of the gap belong to the majority spin. The least direct gap within one spin lies at Γ."]}, "run_times": {"relaxation_and_ground_state": ["r²SCAN+U single point, 6 runs (spin-polarised): from 7 s (10 atoms, 4×4×4 k-mesh) to 27 s (20 atoms, 108 k-points) on 4 vCPUs (AMD EPYC), summing to 76 s.", "r²SCAN+U relaxation (10 atoms, 4×4×4 k-mesh, spin-polarised, 5 steps): 11 s on 4 vCPUs (Intel Xeon).", "r²SCAN+U single point (10 atoms, 4×4×4 k-mesh, light settings): 5 s on 4 vCPUs (AMD EPYC).", "r²SCAN+U single point with band energies, 3 runs (10 atoms, 6×6×6 k-mesh, spin-polarised): from 10 s (bands at 12 k-points) to 12 s (bands at 32 k-points) on 4 vCPUs (AMD EPYC), summing to 33 s.", "Together these used 8.3 vCPU-minutes."]}}